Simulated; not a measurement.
{"formula": "LaRh3Sn2", "space_group": "P6/mmm", "property": "Bader charges", "method": {"name": "r²SCAN, with Bader's analysis of the density", "program": "our DFT code", "known_error": "In our tests on over 100 crystals, our DFT code's and VASP's mean charges of an element differed by 0.01 e in the median, and by about 0.3 e at most, in perchlorates, where our DFT code's match a calculation with all the electrons."}, "notes": ["A Bader charge is not an oxidation state: in a salt it's usually smaller, and in an alloy it also counts how the atoms share the space.", "Our own script averages the atoms' charges, and gives any maximum of the density on a bond between two like atoms of a non-metal or metalloid to those atoms.", "Electrons between the atoms, as in an electride, count as an atom's unless the density has a maximum there.", "The values leave out spin–orbit coupling."], "caution": "The crystal's structure or ground state is in some doubt; see the notes after the results.", "structure": {"cell": {"a": 5.855, "c": 4.059}, "sites": [["La", "1a", 0, 0, 0], ["Rh", "3g", 0.5, 0, 0.5], ["Sn", "2c", "1/3", "2/3", 0]], "relaxed_in": "r²SCAN", "starting_structure": "a calculated one from the Open Quantum Materials Database"}, "values": {"mean_charges_e": {"La": 1.63, "Rh": -0.78, "Sn": 0.36}, "mean_basin_volumes_Å3": {"La": 22.7, "Rh": 20.7, "Sn": 17.9}}, "ground_state": {"method": "r²SCAN", "program": "our DFT code", "energy_above_hull_meV_per_atom": 56, "magnetic_order": "none"}, "notes_on_the_results": {"notes": ["The remaining notes are on the crystal's structure and ground state.", "The crystal lies 56 meV per atom above another structure of this formula, one built by analogy with a form of CaRh₃Sn₂, in space group P6mm."]}, "run_times": {"this_property": ["Our DFT code, r²SCAN single point with Bader charges (6 atoms, 972 k-points): 30 s on 4 vCPUs (Intel Xeon)."]}}